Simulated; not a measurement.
{"property": "formation energy and charge levels of a defect in a 2D semiconductor or insulator", "host": "monolayer SnSe₂ (1T)", "formula": "SnSe2", "defect": "In on a site of Sn beside a vacancy on a site of Se", "symbol": "In_Sn–v_Se", "series": ["Atoms on a site of Sn, beside a vacancy on a site of Se, in monolayer SnSe₂, with what is put in changing", "Monolayers with In on the site of a cation beside a vacancy on the site of an anion, with the host changing"], "method": "Plane-wave PAW DFT in our DFT code, on a free-standing monolayer that repeats only in its plane, with no symmetry and no vibrations. r²SCAN+rVV10 made 57 rough relaxations in a cell of 36 sites at one k-point, from different sites, remade bonds, random moves and net spins, and from the lowest neutral shapes among 120 relaxations in a learned potential. The search had no starts from the learned potential PET-MAD. In 3,051 other cases its starts gave a neutral form over 0.1 eV (4% of a typical gap) below the other first starts' in 1.0%, and such a form of another defect in 2.4%. That test covered only neutral states. r²SCAN+rVV10 relaxed the lowest few at each charge in the main cell of 108 sites at Γ, and HSE06, which has no dispersion here, relaxed the lowest few of those, and each charge's shape at the next. r²SCAN+rVV10 also tried HSE06's lowest. rev-vdW-DF2 relaxed only r²SCAN+rVV10's lowest, or failing that HSE06's. Each of these three functionals has its own lattice, which is held. Forces were brought under 0.025 eV/Å. The charges from −2 to +2 were tried. The screened hybrid is a single point on HSE06's structure. It is r²SCAN with a share of exact exchange that follows the sheet's calculated screening, from 10% at short range to 100% at long range. Spin–orbit coupling is only in the values that name it, which are single points with any moment along the normal. Each listed charge's lowest state in the main cell was tested by our DFT code's search for lower electronic states. A charged cell is corrected to a lone defect by our own form of the dielectric-slab correction (after Komsa and others, Phys. Rev. X 4, 031044), with r²SCAN+rVV10's static polarisabilities and the far atoms' potentials.", "lab_check_and_known_error": "This kind missed its lab check for levels, sites and ionisation energies, and passed it for the type of doping. The levels were measured by tunnelling in Mo and W dichalcogenides on substrates, while these sheets are free, and are themselves uncertain by 0.1 to 0.35 eV. With spin–orbit shifts added, HSE06's one-electron levels missed 21 measured depths by 0.30 eV on average (14% of the gap, against a mark of 10%), mostly by being shallower, and ordered 87% of clearly different pairs rightly. Its charge transition levels missed 12 by 0.29 eV (15%), the screened hybrid's by 0.27 (14%), and both ordered only 55% rightly. HSE06 had the measured type of doping in 24 of 26 cases, and the site, shape or spin in 10 of 14, some of them measured on thicker crystals, and two hosts' ionisation energies missed by 3% on average. Before doubtful measurements were set aside those were 25 of 29, 10 of 15 and, for three hosts, 6%. No formation energy was checked against a measurement. In r²SCAN+rVV10, and mostly in Mo and W dichalcogenides, a cell about twice as large moved formation energies and levels by 0.02 eV on average (under 1% of the mean energy or gap), though a shallow carrier's can move by 0.2. In that functional VASP repeated 49 formation energies to 0.02 eV on average (0.7% of their mean size), and 99 levels to under 0.01 eV (0.3% of the gap). In 59 cases from across this kind, a search with three times the starts found an HSE06 state that was over 0.1 eV lower (4% of a typical gap) at 10 of 195 charges, by up to 0.85 eV, though at none in a Mo or W dichalcogenide.", "definitions": "A defect counts as named while its guests stay near their sites and no other atom leaves its own by most of a bond. Other defects of the same atoms, such as swaps, weren't searched in full. Charge transition levels are thermodynamic, between the lowest shapes and spins found at each charge, and include the weakly screened energy of charging a sheet in vacuum. Of the band gaps, only the screened hybrid's and G₀W₀'s have that energy too, so a level just beyond another method's edge (a negative depth) can be inside a free sheet's gap. The screened hybrid's depths can be a few tenths of an eV too large, as its gap is mostly wider than G₀W₀'s and lacks spin–orbit coupling. A substrate or a dielectric would narrow the gap, and make donors and acceptors shallower. A carrier spreads over the cell if its mean weight on the outer half of the atoms is over 60% of that on all. A charge that is only such a carrier isn't counted, and a method that doesn't hold a charge has no value for its levels. A defect that is positive at mid-gap acts as a donor, and one that is negative as an acceptor, while a neutral one may still be a deep trap. There two charges are given where a level lies within 0.1 eV, and a neutral defect's spread carrier counts as given up. The screening length is 2π times the in-plane polarisability. One-electron levels are Kohn–Sham eigenvalues above that method's valence band, aligned by the far atoms with no charge correction. They're among the ten bands on either side of the last filled one, less those that spread over the cell. Without spin or spin–orbit coupling each holds two electrons. HSE06's solid reservoirs have r²SCAN+rVV10's cells, which are scaled to its own minimum unless they hold layers, chains or molecules. In a limit that is rich in one of the host's elements, the monolayer sets the other's, and no further compound is considered. A method in which the monolayer is unstable against its elements has no such limits. Heights count from the bent sheet, and nearest atoms are in Å from the defect's middle, with z along the normal. Moments are Hirshfeld's. A small v is a vacancy.", "notes": ["At the charge +2, r²SCAN+rVV10 didn't hold a further hole at the defect.", "At the charge -2, r²SCAN+rVV10 didn't hold a further electron at the defect."], "host_values": {"lattice_constants_Å": {"HSE06": [3.823], "r²SCAN+rVV10": [3.815], "rev-vdW-DF2": [3.848]}, "bonds_in_HSE06_Å": {"Sn–Se": [2.7]}, "band_gap_eV": {"HSE06": 1.52, "screened hybrid": 2.36, "r²SCAN+rVV10": 1.1, "rev-vdW-DF2": 0.71, "r²SCAN+rVV10 with spin–orbit coupling": 1.08, "G₀W₀ from r²SCAN, on HSE06's structure": 2.19}, "valence_band_from_the_vacuum_eV": {"HSE06": -6.58, "screened hybrid": -7.05, "r²SCAN+rVV10": -6.34, "rev-vdW-DF2": -6.17, "r²SCAN+rVV10 with spin–orbit coupling": -6.29}, "static_screening_length_in_r²SCAN+rVV10_Å": 57.8, "carriers_trapped_by_the_perfect_sheet": {"about": "In the same cells and methods, the sheet with no defect was searched for a pair of holes or of electrons that traps itself, from joined atoms and broken bonds, and in HSE06 for a single carrier, from a few distortions. A positive depth means that they are lower trapped than in the band, and a negative one that the state is metastable. No barrier to trapping was calculated, and none of this was checked against a measurement.", "states": [{"carriers": "two holes", "structure_in_HSE06": "Of the host's atoms, these have drawn together: Se–Se from 3.82 to 2.39 Å. Of the host's atoms, these have drawn apart: Se–Sn from 2.70 to 3.85 Å (×2). The sheet bends by 0.2 Å across the cell.", "transition": "(+2/0)", "above_the_valence_band_eV": {"HSE06": -0.08, "screened hybrid": 0.24, "r²SCAN+rVV10": -0.44}}]}, "formation_energy_eV_per_formula_unit": {"HSE06": -1.22, "r²SCAN+rVV10": -1.11, "rev-vdW-DF2": -0.81}}, "formation_energy_when_neutral_eV": {"caution": "Some of these results are doubtful; see the notes after them.", "from solid In (I4/mmm), α-Sn and solid Se (P3_121)": {"HSE06": 0.82, "r²SCAN+rVV10": 0.91, "rev-vdW-DF2": 0.61}, "on the two limits": "They are lower bounds, since a guest's own compounds with the host's elements may form first, which can raise them by several eV.", "Sn-rich, with In from solid In (I4/mmm)": {"HSE06": 0.21, "r²SCAN+rVV10": 0.35, "rev-vdW-DF2": 0.21}, "Se-rich, with In from solid In (I4/mmm)": {"HSE06": -0.4, "r²SCAN+rVV10": -0.21, "rev-vdW-DF2": -0.2}, "notes_on_the_results": {"caution": ["A carrier spreads over the cell, so this value depends on the cell's size. In r²SCAN+rVV10 it moves by +0.22 eV from Γ to the zone's boundary."]}}, "energy_to_part_it_into_its_two_neutral_defects_eV": {"HSE06": 1.24, "r²SCAN+rVV10": 1.12, "rev-vdW-DF2": 0.86}, "charge_with_the_Fermi_level_at_mid_gap": {"HSE06": "+1", "screened hybrid": "+1", "r²SCAN+rVV10": "+1", "rev-vdW-DF2": "+1"}, "charges_stable_within_the_gap": {"HSE06": [1, 0], "screened hybrid": [1, 0, -1]}, "charge_transition_levels": [{"transition": "(+1/0)", "caution": "Some of these results are doubtful; see the notes after them.", "from_the_vacuum_eV": {"HSE06": -5.41, "screened hybrid": -5.43, "r²SCAN+rVV10": -5.56, "rev-vdW-DF2": -5.78, "r²SCAN+rVV10 with spin–orbit coupling": -5.55}, "above_the_valence_band_eV": {"HSE06": 1.17, "screened hybrid": 1.62, "r²SCAN+rVV10": 0.77, "rev-vdW-DF2": 0.4, "r²SCAN+rVV10 with spin–orbit coupling": 0.75}, "below_the_conduction_band_eV": {"HSE06": 0.36, "screened hybrid": 0.75, "r²SCAN+rVV10": 0.33, "rev-vdW-DF2": 0.31, "r²SCAN+rVV10 with spin–orbit coupling": 0.33}, "notes_on_the_results": {"caution": ["A carrier spreads over the cell, so this is a shallow, band-like level whose depth is mostly set by the cell's size, above all in the screened hybrid. In r²SCAN+rVV10 it moves by +0.18 eV from Γ to the zone's boundary."]}}, {"transition": "(0/-1)", "caution": "Some of these results are doubtful; see the notes after them.", "from_the_vacuum_eV": {"HSE06": -5.03, "screened hybrid": -5.13, "r²SCAN+rVV10": -5.0, "r²SCAN+rVV10 with spin–orbit coupling": -5.0}, "above_the_valence_band_eV": {"HSE06": 1.54, "screened hybrid": 1.92, "r²SCAN+rVV10": 1.33, "r²SCAN+rVV10 with spin–orbit coupling": 1.3}, "below_the_conduction_band_eV": {"HSE06": -0.02, "screened hybrid": 0.45, "r²SCAN+rVV10": -0.23, "r²SCAN+rVV10 with spin–orbit coupling": -0.22}, "notes_on_the_results": {"caution": ["A carrier spreads over the cell at one of the two charges, so this value depends on the cell's size. In r²SCAN+rVV10 it moves by -0.10 eV from Γ to the zone's boundary."]}}], "agreement_of_the_methods": "HSE06, r²SCAN+rVV10 and rev-vdW-DF2 agree on the sign of the formation energy from the elements, and span 0.30 eV, or 33% of the largest. HSE06, screened hybrid, r²SCAN+rVV10 and rev-vdW-DF2 agree on its charge at mid-gap. From the vacuum, the 4 functionals' (+1/0) levels span 0.37 eV, or 24% of HSE06's gap. From the vacuum, the 3 functionals' (0/-1) levels span 0.13 eV, or 9% of HSE06's gap.", "states": [{"charge": 1, "method": "HSE06", "net_spin_μB": 0, "structure": "One In lies 0.16 Å along the normal and 0.25 Å sideways from a site of Sn, with 5 Se at 2.61 and 2.71 (×4) Å. A site of Se is empty, and around it Sn–Sn is 4.32 Å, against 3.82 Å in the perfect sheet. The two sites are 2.71 Å apart.", "Bader_charges_e": ["In +1.19"], "one_electron_levels_in_the_gap_eV": {"HSE06": [], "r²SCAN+rVV10 with spin–orbit coupling": []}, "charge_correction_eV": 0.55, "nearest_atoms": ["In 0.00 -1.23 -0.24", "Se 0.00 -3.38 -1.71", "Se 1.90 -2.06 1.49", "Se -1.90 -2.06 1.49", "Se -1.90 0.16 -1.59", "Se 1.90 0.16 -1.60", "Sn -2.16 2.44 -0.36", "Sn 2.16 2.44 -0.36", "Sn 1.92 -4.31 -0.04", "Sn -1.92 -4.31 -0.04", "Se -1.89 4.43 1.40", "Se 1.90 4.43 1.40", "Se 3.77 1.29 1.44", "Se -3.77 1.28 1.44", "Sn 3.82 -1.00 -0.03", "Sn -3.82 -1.00 -0.03", "Se 0.00 3.39 -1.65"]}, {"charge": 0, "method": "HSE06", "net_spin_μB": 1, "structure": "One In lies 0.18 Å along the normal and 0.24 Å sideways from a site of Sn, with 5 Se at 2.61 and 2.71 (×4) Å. A site of Se is empty, and around it Sn–Sn is 4.30 Å, against 3.82 Å in the perfect sheet. The two sites are 2.70 Å apart.", "Bader_charges_e": ["In +1.19"], "electrons_spread_over_the_cell": 1, "one_electron_levels_in_the_gap_eV": {"HSE06": [], "r²SCAN+rVV10 with spin–orbit coupling": []}, "nearest_atoms": ["In 0.00 -1.22 -0.27", "Se 0.00 -3.38 -1.74", "Se -1.89 -2.06 1.46", "Se 1.88 -2.06 1.48", "Se 1.90 0.16 -1.62", "Se -1.89 0.16 -1.64", "Sn 2.15 2.44 -0.35", "Sn -2.15 2.44 -0.38", "Sn -1.92 -4.31 -0.06", "Sn 1.92 -4.31 -0.05", "Se 1.91 4.42 1.41", "Se -1.92 4.42 1.39", "Se 3.76 1.29 1.45", "Se -3.76 1.29 1.42", "Sn 3.82 -1.00 -0.04", "Sn -3.82 -1.00 -0.07", "Se 0.01 3.37 -1.68"], "next_states_found": [{"higher_by_eV": {"HSE06": 0.04}, "net_spin_μB": 1, "structure": "One In lies 0.26 Å along the normal and 0.24 Å sideways from a site of Sn, with 5 Se at 2.61, 2.66, 2.71 and 2.73 (×2) Å. A site of Se is empty, and around it Sn–Sn is 4.17 Å, against 3.82 Å in the perfect sheet. The two sites are 2.71 Å apart. The sheet bends by 0.2 Å across the cell."}]}, {"charge": -1, "method": "HSE06", "net_spin_μB": 0, "structure": "One In lies 0.37 Å along the normal and 0.24 Å sideways from a site of Sn, with 5 Se at 2.61, 2.63, 2.73, 2.75 and 2.77 Å. A site of Se is empty, and around it Sn–Sn is 3.99 Å, against 3.82 Å in the perfect sheet. The two sites are 2.70 Å apart. The sheet bends by 0.3 Å across the cell.", "Bader_charges_e": ["In +1.19"], "one_electron_levels_in_the_gap_eV": {"HSE06": ["0.10: filled, 92% on Se, 7% on Sn", "0.74: filled, 70% on Se, 29% on Sn"], "r²SCAN+rVV10 with spin–orbit coupling": ["0.10 (×2): filled", "0.70 (×2): filled"]}, "charge_correction_eV": 0.54, "nearest_atoms": ["In 0.05 -1.21 -0.48", "Sn 1.75 2.20 0.35", "Se -1.88 -2.01 1.28", "Se 1.99 0.08 -1.64", "Se 1.81 -2.13 1.44", "Se -0.02 -3.46 -1.84", "Se -1.92 0.19 -1.79", "Sn -2.14 2.49 -0.52", "Sn 1.90 -4.32 -0.09", "Sn -1.93 -4.31 -0.16", "Se -3.74 1.27 1.27", "Sn 3.76 -0.99 0.01", "Se -2.01 4.41 1.40", "Sn -3.81 -0.98 -0.23", "Se -0.07 3.52 -1.68", "Se 3.95 1.04 1.77", "Se 1.80 4.78 1.76"]}], "run_times": ["r²SCAN+rVV10 single point in our DFT code (36 atoms): 18 s on 4 vCPUs (AMD EPYC).", "r²SCAN+rVV10 rough relaxations of the search, up to eight in turn, in our DFT code, 14 runs (35 atoms): 48 to 883 s each on 4 vCPUs (AMD EPYC 9755).", "relaxations with a learned potential, and not DFT (35 atoms): 2 s on one shared H100.", "r²SCAN+rVV10 single point in our DFT code, 5 runs (107 to 108 atoms): 45 to 163 s each on 16 vCPUs (AMD EPYC, AMD EPYC 9755).", "r²SCAN+rVV10 relaxation in our DFT code, 6 runs (107 atoms): 201 to 790 s each on 16 vCPUs (AMD EPYC 9755).", "HSE06 single point in our DFT code (108 atoms): 14 s on one H200.", "HSE06 relaxation in our DFT code, 6 runs (107 atoms): 14 to 27 s each on one H100.", "HSE06 search for a lower electronic state in our DFT code, 3 runs (107 atoms): 37 to 42 s each on one H100.", "r²SCAN+rVV10 search for a lower electronic state in our DFT code, 3 runs (107 atoms): 308 to 412 s each on 16 vCPUs (AMD EPYC 9755).", "screened hybrid single point in our DFT code (108 atoms): 36 s on one H200.", "screened hybrid single point with a search for a lower electronic state in our DFT code, 3 runs (107 atoms): 59 to 117 s each on one H100.", "rev-vdW-DF2 single point in our DFT code (108 atoms): 47 s on 16 vCPUs (AMD EPYC).", "rev-vdW-DF2 relaxation with a search for a lower electronic state in our DFT code, 3 runs (107 atoms): 131 to 320 s each on 16 vCPUs (AMD EPYC 9755).", "r²SCAN+rVV10 spin–orbit single point in our DFT code (108 atoms): 14 s on one H200.", "r²SCAN+rVV10 spin–orbit single point with a search for a lower electronic state in our DFT code, 3 runs (107 atoms): 14 to 40 s each on one H100."]}